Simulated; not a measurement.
{"formula": "Mg30CdZnO32", "space_group": "P4/mmm", "property": "refractive index and optical absorption", "method": {"name": "r²SCAN by independent particles, moved to HSE06's gap, without excitons, local fields, phonons or spin–orbit coupling", "program": "dft", "known_error": "In our tests on 54 crystals with direct gaps over 1.2 eV, it missed the refractive index measured below the gap by 3% on average, while Abbe numbers were about a quarter too high, and absorption near the edge was often only half the measured."}, "notes": ["The remaining notes are on the crystal's structure and ground state.", "The gap in r²SCAN is typically 20 to 30% too narrow, by our tests."], "structure": {"cell": {"a": 8.455, "c": 8.458}, "sites": [["Mg", "1a", 0, 0, 0], ["Mg", "1c", 0.5, 0.5, 0], ["Mg", "2e", 0, 0.5, 0.5], ["Mg", "2f", 0, 0.5, 0], ["Mg", "4j", 0.2502, 0.2502, 0], ["Mg", "4k", 0.2524, 0.2524, 0.5], ["Mg", "8s", 0.2524, 0, 0.2477], ["Mg", "8t", 0.2503, 0.5, 0.2498], ["Cd", "1b", 0, 0, 0.5], ["Zn", "1d", 0.5, 0.5, 0.5], ["O", "2g", 0, 0, 0.2364], ["O", "2h", 0.5, 0.5, 0.2463], ["O", "4i", 0, 0.5, 0.248], ["O", "4l", 0.2519, 0, 0], ["O", "4m", 0.2635, 0, 0.5], ["O", "4n", 0.2503, 0.5, 0], ["O", "4o", 0.2492, 0.5, 0.5], ["O", "8r", 0.2499, 0.2499, 0.2505]], "relaxed_in": "r²SCAN", "starting_structure": "a calculated one from the Materials Project"}, "values": {"refractive_index_at_long_wavelengths": 1.71, "electronic_permittivity": 2.92, "refractive_index_at_589_nm": 1.73, "birefringence_at_long_wavelengths": 0.0, "birefringence_at_589_nm": 0.0, "abbe_number": 62, "onset_of_direct_absorption_at_1_per_μm_eV": 6.13, "onset_above_band_gap_eV": 0.4, "onset_of_direct_absorption_at_10_per_μm_eV": 6.61, "direct_absorption_at_589_nm_per_μm": 0, "efficiency_of_an_ideal_solar_cell_0.5_μm_thick_by_direct_absorption_percent": 0.0}, "ground_state": {"method": "r²SCAN", "program": "dft", "energy_above_hull_meV_per_atom": 17, "magnetic_order": "none"}, "notes_on_the_results": {"notes": ["Every transition is moved up by 0.97 eV, which makes the least direct gap 5.73 eV, as in HSE06. That is also its band gap. The calculated cell is nearly 32 copies of a smaller one, whose bands it folds together, so the least direct gap here may be an indirect gap of that smaller cell.", "The transition across r²SCAN's least direct gap, at Γ in this cell's folded zone, is forbidden or nearly so: its Kane energy 2|p|²/m is under 0.01 eV. The first transition at that point whose mean Kane energy is 1 eV or more lies 0.41 eV higher.", "Direct absorption that is under 1 per μm, but can still matter in a thick piece, begins at the least direct gap of 5.73 eV.", "Up to 13 eV, the mean ε₂, smoothed by 0.1 eV, has a peak of 3.0 at 10.9 eV.", "The onsets share the error of HSE06's gap. In our tests on crystals other than halides to which it gave 4 to 6 eV, HSE06 missed 14 measured band gaps by 0.4 eV on average, nearly always too narrow, and 28 edges of absorption by as much, either way."]}, "run_times": {"this_property": ["HSE06 single point with band energies (64 atoms, 3×3×3 k-mesh, bands at 5 k-points): 48 s on 32 vCPUs (AMD EPYC).", "r²SCAN single point with independent-particle optics (64 atoms, 36 k-points, 18-point k-mesh for the optics, 412 bands, k·p interpolation between the k-points): 91 s on 16 vCPUs (AMD EPYC).", "r²SCAN single point with independent-particle optics (64 atoms, 36 k-points, 1 k-point for the optics, 102 empty bands): 26 s on 16 vCPUs (AMD EPYC).", "Together these used 57 vCPU-minutes."]}}